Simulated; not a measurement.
{"formula": "FeAuO3", "space_group": "C2/m", "property": "band gap", "method": {"name": "HSE06, without phonons or spin–orbit coupling, but for the values that name the coupling", "program": "dft", "known_error": "In our tests on 44 magnetic insulators of 3d metals, HSE06 missed the measured gap, mostly an edge of absorption, by 0.7 eV on average, and was usually too wide."}, "notes": ["Whether the gap is direct is judged in the zone of the magnetic cell, which is twice as large as the crystal's primitive cell and folds its bands.", "That is with the moments along c, and is only an estimate, since a magnet's band edges may be other states in the two methods.", "The remaining notes are on the crystal's structure and ground state.", "r²SCAN+U can choose the wrong magnetic order, or give one to a crystal that really has none."], "structure": {"cell": {"a": 10.151, "b": 8.371, "c": 3.003, "beta": 102.91}, "sites": [["Fe", "4i", 0.1778, 0, 0.7024], ["Au", "4g", 0, 0.3161, 0], ["O", "4i", 0.3704, 0, 0.8239], ["O", "8j", 0.1381, 0.1477, 0.1699]], "relaxed_in": "r²SCAN+U (U = 2.5 eV on Fe)", "starting_structure": "a calculated one from the Alexandria database"}, "values": {"band_gap_eV": 1.91, "gap_type": "indirect", "least_direct_gap_eV": 1.98, "band_gap_with_spin_orbit_eV": 1.99, "sizes_of_the_largest_moments_within_atomic_spheres_μB": {"Fe": 3.88, "O": 0.11}}, "ground_state": {"method": "r²SCAN+U", "program": "dft", "energy_above_hull_meV_per_atom": 118, "band_gap_eV": 0.82, "band_gap_with_spin_orbit_eV": 0.9, "magnetic_order": "antiferromagnetic"}, "notes_on_the_results": {"notes": ["The gap with spin–orbit coupling is HSE06's, plus the 0.08 eV that the coupling adds to the gap in r²SCAN+U on this structure."]}, "run_times": {"this_property": ["HSE06 single point (20 atoms, 32 k-points, spin-polarised): 33 s on 16 vCPUs (AMD EPYC)."]}}